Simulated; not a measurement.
{"material": "amorphous Zn₅₇Zr₂₇W₁₀Ga₆ oxide", "family": "amorphous oxide semiconductors", "design": {"base": "Zn", "second": "Ga", "second_percent": 6, "third": "W", "third_percent": 10, "fourth": "Zr", "fourth_percent": 27}, "nominal_atomic_percent": {"Ga": 2.4, "O": 60.0, "W": 4.0, "Zn": 22.8, "Zr": 10.8}, "method": "One cell of this glass, which learned potentials quenched from the melt and DFT then relaxed. One cell's values scatter about the glass's. Springs kept the hot anions from pairing. So fast a quench leaves more disorder than a real glass has, and the composition may really crystallise or unmix. VASP then calculated the cells in r²SCAN+rVV10 at one k-point, without spin. A cell counts as relaxed if no force is over 0.15 eV/Å. A learned potential proposes how the ions follow a strain or a field, and directions in which it slides are pinned. That can leave one cell's modulus a fifth too high. The moduli are Voigt's averages, an upper bound. Neighbours are counted within 1.32 times the cation's usual distance to its three nearest anions, and their means are over the cations. The mean bond length averages each kind of bond's median. The formation energy is from the elements' crystals and molecules, whose runs had their own cutoff and k-meshes, with no correction. The electrons' responses are plain r²SCAN's. The spectrum is of independent electrons on a finer mesh, with the empty bands raised by HSE06's shift. Tauc's line is fitted where α is 30,000 to 200,000 per cm, and no gap is given where it ends well below the cells' lowest transitions. The index is at 633 nm, from ε∞ in a finite field, with that spectrum's dispersion.", "check_against_measurements": {"summary": "Against measurements on dense films and bulk glasses of oxides and oxynitrides, this method's mean error, and its root-mean-square error in a change, were: density 1% low and 5% (45 cases); Young's modulus 18% low and 21% (29 cases); index 1% high and 3% (34 cases); dielectric constant κ 3% low and 37% (76 cases); Tauc gap 13% low and 23% (31 cases, and 1 with no value). Over amorphous materials of all sorts, they were 1% high and 2% for 50 bond lengths, and 1% high and 13% for 53 coordination numbers. No formation energy or thermal conductivity was compared.", "properties": {"density": {"bar": "met", "least_change_taken_as_resolved": "12%"}, "Young's modulus": {"bar": "missed, with an error in a change of 21% (23% among films), against a bar of 11% and 64% for predicting no change", "least_change_taken_as_resolved": "26%"}, "refractive index": {"bar": "missed, with an error in a change of 4.1% among films, against a bar of 3.5% and 19% for predicting no change", "least_change_taken_as_resolved": "7%"}, "dielectric constant κ": {"bar": "missed, with an error in a change of 37% (45% among films), against a bar of 15% and 90% for predicting no change", "least_change_taken_as_resolved": "57%"}, "mean bond length": {"bar": "missed, with an error in a change of 2.7% among films, against a bar of 2% and 22% for predicting no change", "least_change_taken_as_resolved": "4%"}, "mean coordination number": {"bar": "missed, with an error in a change of 13% (15% among films), against a bar of 10% and 69% for predicting no change", "least_change_taken_as_resolved": "17%"}}}, "atoms_in_the_cell": {"Ga": 2, "O": 60, "W": 4, "Zn": 23, "Zr": 11}, "density_g_per_cm3": 5.789, "youngs_modulus_gpa": 94.884, "mean_coordination": 5.05, "mean_bond_length_angstrom": 2.018, "formation_energy_ev_per_atom": -2.378, "static_dielectric_constant": 18.766, "refractive_index": 2.077, "bulk_modulus_gpa": 96.597, "shear_modulus_gpa": 35.503, "electronic_dielectric_constant": 4.139, "hse06_gap_between_levels_at_gamma_ev": 4.021, "failures": [], "structure_from_the_learned_potential": {"cubic_cell_side_angstrom": 10.836, "positions_angstrom": {"Ga": [[9.548, 9.285, 5.858], [4.401, 9.77, 9.109]], "O": [[0.877, 0.019, 7.495], [6.609, 7.149, 8.764], [0.242, 8.392, 6.332], [6.798, 6.762, 3.704], [4.417, 8.016, 3.106], [3.585, 1.91, 5.073], [6.929, 1.18, 0.026], [8.059, 0.838, 3.019], [10.062, 3.304, 3.601], [9.836, 6.228, 1.381], [1.74, 3.91, 5.005], [8.72, 7.179, 6.955], [3.45, 4.585, 7.0], [9.911, 0.76, 1.111], [3.597, 0.109, 7.612], [1.92, 5.961, 2.886], [4.017, 0.618, 10.168], [2.342, 2.524, 8.249], [5.436, 2.417, 7.86], [2.103, 8.998, 2.164], [4.112, 8.434, 7.587], [8.363, 9.429, 10.497], [7.505, 4.15, 2.246], [5.935, 10.444, 5.58], [2.662, 3.158, 2.271], [10.511, 2.773, 6.522], [5.083, 5.939, 1.004], [7.392, 6.892, 0.396], [6.378, 2.337, 5.115], [8.991, 9.894, 7.56], [9.49, 7.368, 9.456], [1.555, 1.141, 0.279], [4.589, 4.795, 3.662], [3.652, 0.332, 2.278], [6.448, 4.473, 9.882], [6.06, 6.968, 6.015], [7.798, 4.755, 6.068], [9.147, 5.976, 4.268], [3.355, 3.703, 10.602], [10.726, 1.662, 9.197], [0.619, 4.936, 8.655], [8.061, 1.786, 7.779], [5.263, 2.882, 1.643], [2.277, 6.236, 0.332], [2.659, 9.894, 5.201], [9.425, 0.288, 5.352], [6.234, 9.761, 2.015], [0.471, 3.604, 0.707], [8.75, 8.773, 2.018], [0.099, 8.524, 0.523], [0.169, 5.531, 6.197], [8.174, 8.52, 4.933], [2.36, 9.51, 9.27], [2.992, 7.021, 5.383], [6.231, 10.012, 8.563], [8.862, 2.999, 10.741], [4.278, 6.034, 9.224], [1.786, 7.313, 8.09], [4.477, 8.544, 10.603], [0.891, 0.95, 3.259]], "W": [[9.311, 7.762, 0.57], [10.405, 2.195, 0.076], [5.871, 6.128, 10.095], [7.848, 6.531, 5.432]], "Zn": [[1.617, 4.636, 10.252], [3.689, 3.862, 5.088], [9.732, 4.177, 5.326], [4.061, 3.606, 8.717], [5.588, 8.82, 6.459], [1.107, 10.608, 1.672], [2.687, 8.408, 4.001], [9.853, 1.275, 3.61], [6.799, 5.907, 2.023], [1.141, 2.983, 3.378], [3.648, 6.514, 7.252], [1.256, 7.285, 1.626], [2.772, 7.583, 9.861], [1.528, 5.884, 4.766], [7.375, 0.612, 4.777], [6.645, 1.121, 8.972], [6.104, 3.276, 3.409], [7.17, 8.631, 3.263], [6.945, 3.128, 0.594], [9.336, 4.732, 2.532], [4.816, 6.608, 4.405], [7.042, 3.154, 6.83], [2.636, 0.584, 4.024]], "Zr": [[4.792, 1.116, 6.35], [3.681, 1.895, 0.932], [2.034, 0.716, 9.125], [4.265, 9.309, 1.658], [7.825, 10.759, 1.24], [7.903, 8.711, 8.717], [10.744, 6.738, 7.796], [3.396, 4.962, 1.813], [9.842, 1.049, 7.298], [2.116, 9.229, 7.031], [1.37, 3.834, 7.066]]}}, "structure_relaxed_by_dft": {"cubic_cell_side_angstrom": 10.759, "positions_angstrom": {"Ga": [[9.483, 9.195, 5.76], [4.402, 9.624, 9.026]], "O": [[0.869, 10.704, 7.449], [6.517, 7.182, 8.68], [0.243, 8.278, 6.23], [6.768, 6.671, 3.679], [4.574, 8.132, 3.21], [3.497, 1.84, 5.081], [6.793, 1.299, 0.022], [7.868, 0.983, 3.003], [9.982, 3.285, 3.548], [9.967, 6.374, 1.444], [1.717, 3.837, 4.957], [8.645, 7.116, 6.937], [3.432, 4.508, 6.922], [9.739, 0.875, 1.137], [3.567, 0.07, 7.599], [2.023, 5.84, 2.898], [4.003, 0.437, 10.196], [2.338, 2.459, 8.229], [5.39, 2.408, 7.837], [2.142, 8.787, 2.114], [4.095, 8.34, 7.51], [8.313, 9.498, 10.437], [7.553, 4.155, 2.172], [5.865, 10.344, 5.52], [2.683, 3.036, 2.298], [10.485, 2.684, 6.436], [5.063, 6.01, 1.071], [7.427, 7.002, 0.404], [6.282, 2.326, 5.099], [8.945, 9.808, 7.473], [9.522, 7.43, 9.456], [1.537, 1.144, 0.295], [4.615, 4.721, 3.639], [3.641, 0.282, 2.279], [6.424, 4.623, 9.887], [5.993, 6.825, 5.985], [7.784, 4.683, 5.974], [9.137, 5.992, 4.22], [3.333, 3.651, 10.556], [10.657, 1.581, 9.131], [0.564, 4.838, 8.612], [8.01, 1.767, 7.696], [5.204, 2.993, 1.618], [2.254, 6.152, 0.336], [2.631, 9.816, 5.16], [9.339, 0.275, 5.258], [6.13, 9.747, 1.896], [0.433, 3.62, 0.798], [8.607, 8.816, 2.11], [0.027, 8.844, 0.621], [0.154, 5.442, 6.164], [8.017, 8.476, 4.922], [2.342, 9.356, 9.245], [2.969, 6.96, 5.337], [6.221, 9.947, 8.482], [8.814, 3.042, 10.498], [4.198, 5.931, 9.134], [1.772, 7.189, 7.988], [4.571, 8.31, 10.468], [0.833, 0.837, 3.164]], "W": [[9.24, 7.892, 0.654], [10.325, 2.219, 0.064], [5.733, 6.253, 10.039], [7.802, 6.477, 5.368]], "Zn": [[1.579, 4.569, 10.203], [3.671, 3.778, 5.01], [9.667, 4.098, 5.285], [4.025, 3.59, 8.673], [5.585, 8.704, 6.385], [0.996, 10.401, 1.583], [2.715, 8.335, 3.962], [9.736, 1.265, 3.521], [6.838, 5.907, 1.961], [1.113, 2.919, 3.316], [3.665, 6.423, 7.169], [1.182, 7.102, 1.655], [2.669, 7.479, 9.783], [1.499, 5.811, 4.745], [7.326, 0.613, 4.794], [6.606, 1.117, 8.897], [6.175, 3.242, 3.36], [6.864, 8.621, 3.3], [6.909, 3.227, 0.517], [9.377, 4.787, 2.479], [4.768, 6.524, 4.36], [6.972, 3.16, 6.792], [2.566, 0.562, 3.965]], "Zr": [[4.751, 1.091, 6.321], [3.696, 1.826, 0.938], [1.998, 0.643, 9.075], [4.2, 9.206, 1.581], [7.69, 0.038, 1.238], [7.897, 8.662, 8.677], [10.636, 6.647, 7.767], [3.455, 4.832, 1.799], [9.788, 1.005, 7.24], [2.104, 9.1, 6.953], [1.378, 3.761, 7.011]]}}, "run_times": ["melt and quench on the learned potential PET-MAD-S 1.6 (with VASP's single points, to correct its pressure), 6 runs (100 atoms): 2,185 to 4,380 s each on 16 vCPUs (AMD EPYC, Intel Xeon).", "r²SCAN+rVV10 relaxation in VASP, 6 runs (100 atoms): 610 to 4,135 s each on 16 vCPUs (AMD EPYC, Intel Xeon).", "r²SCAN response to a field in VASP, 4 runs (100 atoms): 3,077 to 3,407 s each on 16 vCPUs (AMD EPYC).", "r²SCAN+rVV10 force constants in VASP, 4 runs (100 atoms): 1,329 to 1,534 s each on 16 vCPUs (AMD EPYC).", "r²SCAN+rVV10 elastic constants in VASP, 6 runs (100 atoms): 1,579 to 2,533 s each on 16 vCPUs (AMD EPYC, Intel Xeon).", "HSE06 levels in VASP, 4 runs (100 atoms): 243 to 505 s each on 16 vCPUs (AMD EPYC, Intel Xeon).", "r²SCAN optical spectrum in VASP, 4 runs (100 atoms): 1,428 to 1,781 s each on 16 vCPUs (AMD EPYC)."]}